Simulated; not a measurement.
{"material": "amorphous C₄₈N₂₂Si₁₆H₁₄ at 2.307 g/cm³", "family": "covalent amorphous films", "design": {"base": "C", "second": "N", "second_percent": 22, "third": "H", "third_percent": 14, "fourth": "Si", "fourth_percent": 16, "packing": 76}, "nominal_atomic_percent": {"C": 48.0, "H": 14.0, "N": 22.0, "Si": 16.0}, "method": "Learned potentials (NEPs) cooled 6 melts of about 111 atoms (starting temperature 4000 K) at 8.8 to 35 K/ps, at the design's density. Of several coolings of each, the amorphous one of lowest energy was annealed by the learned potential PET-MAD. The amorphous ones were 5 from NEP89. r²SCAN+rVV10 then relaxed each glass's atoms at 0 K. Springs hindered gas molecules from forming while it was hot, and where there is Si they also hinder any O from bonding to C or H. The density is an input. So fast a quench leaves far more dangling bonds than a real film has, and the composition may really crystallise or unmix. VASP then calculated the cells in r²SCAN+rVV10 at one k-point, without spin. A cell counts as relaxed if no force is over 0.15 eV/Å. A learned potential proposes how the ions follow a strain or a field, and directions in which it slides are pinned. That can leave one cell's modulus a fifth too high. The moduli are Voigt's averages, an upper bound. Neighbours are counted within 0.4 Å of the sum of their covalent radii but not across four-membered rings, and their means are over the atoms other than hydrogen. The mean bond length averages each kind of bond's median, and leaves out bonds to hydrogen. The formation energy is from the elements' crystals and molecules, whose runs had their own cutoff and k-meshes, with no correction. The electrons' responses are plain r²SCAN's. The spectrum is of independent electrons on a finer mesh, with the empty bands raised by HSE06's shift. The index is at 633 nm, from ε∞ in a finite field, with that spectrum's dispersion. A defect's absorption can pull a cell's index below √ε∞.", "check_against_measurements": {"summary": "Against measurements on deposited films, at their measured densities, this method's mean error, and its root-mean-square error in a change, were: Young's modulus 15% high and 31% (9 cases, and 4 with no value); index 31% high and 76% (10 cases, and 7 with no value); dielectric constant κ 4% low and 23% (13 cases, and 1 with no value). Over amorphous materials of all sorts, they were 1% high and 2% for 50 bond lengths, and 1% high and 13% for 53 coordination numbers. The index did no better than predicting no change. No formation energy or thermal conductivity was compared.", "properties": {"Young's modulus": {"bar": "missed, with an error in a change of 31%, against a bar of 22% and 143% for predicting no change", "least_change_taken_as_resolved": "37%"}, "dielectric constant κ": {"bar": "missed, with an error in a change of 23%, against a bar of 15% and 40% for predicting no change", "least_change_taken_as_resolved": "27%"}, "mean bond length": {"bar": "missed, with an error in a change of 2.7% among films, against a bar of 2% and 22% for predicting no change", "least_change_taken_as_resolved": "4%"}, "mean coordination number": {"bar": "missed, with an error in a change of 13% (15% among films), against a bar of 10% and 69% for predicting no change", "least_change_taken_as_resolved": "17%"}}, "failed": {"refractive index": "an error in a change of 76%, against a bar of 3.5% and 18% for predicting no change"}}, "caution": "Some of these results are doubtful; see the notes after them.", "density_g_per_cm3": {"mean": 2.307, "standard_error": 0.0, "cells": 5}, "youngs_modulus_gpa": {"mean": 163.397, "standard_error": 9.488, "cells": 5}, "mean_coordination": {"mean": 3.157, "standard_error": 0.021, "cells": 5}, "mean_bond_length_angstrom": {"mean": 1.585, "standard_error": 0.005, "cells": 5}, "formation_energy_ev_per_atom": {"mean": -0.103, "standard_error": 0.019, "cells": 5}, "pressure_gpa": {"mean": 1.989, "standard_error": 0.848, "cells": 5}, "reuss_lower_bound_on_youngs_modulus_gpa": 123.065, "neighbours": {"C": {"C": {"number": 2.511, "median_distance_angstrom": 1.418}, "H": {"number": 0.195, "median_distance_angstrom": 1.088}, "N": {"number": 0.135, "median_distance_angstrom": 1.391}, "Si": {"number": 0.222, "median_distance_angstrom": 1.891}}, "H": {"C": {"number": 0.675, "median_distance_angstrom": 1.088}, "N": {"number": 0.299, "median_distance_angstrom": 1.018}, "Si": {"number": 0.026, "median_distance_angstrom": 1.472}}, "N": {"C": {"number": 0.293, "median_distance_angstrom": 1.391}, "H": {"number": 0.187, "median_distance_angstrom": 1.018}, "Si": {"number": 2.333, "median_distance_angstrom": 1.742}}, "Si": {"C": {"number": 0.663, "median_distance_angstrom": 1.891}, "H": {"number": 0.022, "median_distance_angstrom": 1.472}, "N": {"number": 3.225, "median_distance_angstrom": 1.742}}}, "notes_on_the_results": {"remarks": ["1 of the 6 melts ended with crystallites or stacked layers, and is left out.", "Cell 1 gave no response to a field. Its ε∞ was very uneven or far too large, as a level in the gap can make it, and is left out.", "Cell 2 gave no response to a field. Its Born charges missed their sum rule by over 0.1 e an atom, as a stalled run's can, and it is left out.", "Cell 3 gave no response to a field. The electrons didn't reach self-consistency.", "Cell 4 gave no response to a field. Its gap in r²SCAN is under 0.25 eV, which is too narrow for a finite field.", "HSE06's highest filled and lowest empty levels at Γ, which may be a defect's, lie 0.88, 0.24, 0.51, 0.76 eV apart in the cells. It puts the six levels on each side of the gap 0.63 eV further apart, on average, than r²SCAN does."]}, "run_times": ["melt and quenches on learned NEPs in LAMMPS, and an anneal on PET-MAD-S 1.6, 6 runs (110 to 112 atoms): 4,002 to 4,963 s each on 4 vCPUs (AMD EPYC).", "r²SCAN+rVV10 relaxation in VASP, 5 runs (110 to 112 atoms): 333 to 860 s each on 16 vCPUs (AMD EPYC, Intel Xeon).", "r²SCAN response to a field in VASP, 2 runs (111 to 112 atoms): 1,338 to 2,068 s each on 16 vCPUs (AMD EPYC).", "r²SCAN response to a field in VASP (again, by damped steps, as the Born charges had missed their sum rule) (111 atoms): 7,340 s on 16 vCPUs (AMD EPYC).", "r²SCAN+rVV10 force constants in VASP (111 atoms): 674 s on 16 vCPUs (AMD EPYC).", "r²SCAN+rVV10 elastic constants in VASP, 5 runs (110 to 112 atoms): 489 to 1,295 s each on 16 vCPUs (AMD EPYC, Intel Xeon).", "HSE06 levels in VASP, 4 runs (110 to 112 atoms): 98 to 548 s each on 16 vCPUs (AMD EPYC).", "r²SCAN optical spectrum in VASP, 4 runs (110 to 112 atoms): 243 to 468 s each on 16 vCPUs (AMD EPYC, Intel Xeon).", "r²SCAN response to a field in VASP (again, by damped steps, as the Born charges had missed their sum rule), with no result: 8,709 s on 16 vCPUs (Intel Xeon).", "r²SCAN response to a field in VASP, with no result, 2 runs: 37 to 4,672 s each on 16 vCPUs (AMD EPYC, Intel Xeon)."]}